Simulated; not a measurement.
{"formula": "Mg2ZnGa5", "space_group": "Pbam", "property": "Bader charges", "method": {"name": "r²SCAN, with Bader's analysis of the density", "program": "our DFT code", "known_error": "In our tests on over 100 crystals, our DFT code's and VASP's mean charges of an element differed by 0.01 e in the median, and by about 0.3 e at most, in perchlorates, where our DFT code's match a calculation with all the electrons."}, "notes": ["A Bader charge is not an oxidation state: in a salt it's usually smaller, and in an alloy it also counts how the atoms share the space.", "Our own script averages the atoms' charges, and gives any maximum of the density on a bond between two like atoms of a non-metal or metalloid to those atoms.", "Electrons between the atoms, as in an electride, count as an atom's unless the density has a maximum there."], "structure": {"cell": {"a": 5.812, "b": 11.597, "c": 4.11}, "sites": [["Mg", "4g", 0.2446, 0.3739, 0], ["Zn", "2b", 0, 0, 0.5], ["Ga", "2d", 0, 0.5, 0.5], ["Ga", "4g", 0.243, 0.1215, 0], ["Ga", "4h", 0.0029, 0.2448, 0.5]], "relaxed_in": "r²SCAN", "starting_structure": "a calculated one from the Alexandria database"}, "values": {"mean_charges_e": {"Mg": 1.59, "Zn": -0.34, "Ga": -0.57}, "mean_basin_volumes_Å3": {"Mg": 6.1, "Zn": 18.6, "Ga": 21.5}}, "ground_state": {"method": "r²SCAN", "program": "our DFT code", "energy_above_hull_meV_per_atom": 78, "magnetic_order": "none"}, "run_times": {"this_property": ["Our DFT code, r²SCAN single point with Bader charges (16 atoms, 324 k-points): 17 s on 16 vCPUs (AMD EPYC)."]}}